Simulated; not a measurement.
{"formula": "Mg2CoIr5B2", "space_group": "P4/mbm", "property": "phonon spectrum", "method": {"name": "harmonic phonons by finite displacements in r²SCAN", "program": "The DFT code for the forces and phonopy 4.13 for the interpolation, with our own scripts for the force constants and sums", "known_error": "In our tests on crystals that r²SCAN makes magnetic metals, the highest optical frequency at Γ, without any longitudinal shift, was typically 4% from the measured one and at worst 19% (12 crystals), but it gave a stable ferromagnet (hcp Co) a large imaginary mode in two programs."}, "notes": ["The force constants are from frozen waves at 9 distinct wavevectors, on a superlattice that is at least 11 Å across.", "The k-mesh stands for a supercell 38 Å across, and not the 48 or more that we aim at in a metal, to keep within our limits on one calculation's memory and time.", "The electrons are smeared by 0.15 eV, which weakens any anomaly that comes from the Fermi surface.", "The sums over the modes are given whether or not the crystal survives to each temperature, and leave out anharmonicity, thermal expansion, the electrons' part and the spins' part.", "The k-points can move a metal's low modes far: in our tests a denser mesh raised one by half in one metal, and made a large imaginary one real in another.", "An instability that the Fermi surface causes between the calculated wavevectors could be missed, as could a weak one to a uniform strain.", "The Debye temperature is that of a Debye spectrum with the same mean frequency, and can lie far from the usual one, which rests on the sound waves.", "The dispersion's lines are in the reciprocal axes of the conventional cell, and run from Γ up to the wave that doubles the primitive cell. A point with * is interpolated, which is least sure for the lowest branches, and can make a real mode imaginary.", "The values leave out spin–orbit coupling.", "The remaining notes are on the crystal's structure and ground state.", "r²SCAN can give a metal moments that are too large, or that the real one lacks, and can choose the wrong order."], "structure": {"cell": {"a": 9.376, "c": 2.908}, "sites": [["Mg", "4g", 0.1764, 0.6764, 0], ["Co", "2a", 0, 0, 0], ["Ir", "2c", 0, 0.5, 0.5], ["Ir", "8j", 0.0713, 0.2144, 0.5], ["B", "4g", 0.3735, 0.8735, 0]], "relaxed_in": "r²SCAN", "starting_structure": "a calculated one from the Materials Project"}, "values": {"has_imaginary_modes": false, "highest_frequency_cm-1": 702, "optical_frequencies_at_gamma_cm-1": [38, 69, 69, 70, 78, 78, 82, 82, 85, 89, 90, 91, 97, 97, 98, 98, 107, 120, 120, 135, 135, 137, 155, 180, 194, 198, 198, 207, 208, 210, 218, 218, 220, 221, 222, 223, 223, 260, 260, 269, 269, 297, 298, 298, 318, 450, 450, 524, 524, 534, 534, 546, 553, 568, 581, 589, 589], "frequencies_at_zone_boundary_cm-1": {"X": [41, 41, 48, 48, 65, 65, 72, 72, 78, 78, 82, 82, 86, 86, 98, 98, 102, 102, 103, 103, 117, 117, 127, 127, 149, 149, 176, 176, 204, 204, 208, 208, 215, 215, 219, 219, 220, 220, 225, 225, 264, 264, 264, 264, 297, 297, 308, 308, 443, 443, 523, 523, 539, 539, 547, 547, 576, 576, 592, 592], "M": [48, 48, 58, 58, 60, 60, 67, 67, 70, 70, 92, 92, 96, 96, 100, 100, 100, 100, 103, 103, 104, 104, 146, 146, 148, 148, 152, 152, 208, 208, 210, 210, 214, 214, 219, 219, 219, 219, 226, 226, 262, 262, 267, 267, 296, 296, 312, 312, 435, 435, 509, 509, 545, 545, 550, 550, 579, 579, 594, 594], "A": [88, 88, 95, 95, 111, 111, 111, 111, 118, 118, 119, 119, 120, 120, 127, 127, 141, 141, 146, 146, 156, 156, 157, 157, 171, 171, 173, 173, 193, 193, 197, 197, 204, 204, 234, 234, 238, 238, 254, 254, 290, 290, 290, 290, 349, 349, 352, 352, 431, 431, 464, 464, 465, 465, 470, 470, 637, 637, 692, 692], "Z": [94, 94, 98, 98, 101, 101, 112, 112, 115, 117, 126, 126, 127, 128, 128, 128, 130, 132, 137, 142, 150, 156, 158, 158, 169, 173, 176, 176, 196, 196, 198, 200, 207, 207, 235, 235, 238, 238, 248, 256, 283, 290, 290, 295, 347, 347, 347, 360, 427, 435, 458, 461, 465, 465, 474, 474, 636, 636, 696, 702], "R": [94, 94, 98, 98, 106, 106, 107, 107, 113, 113, 121, 121, 126, 126, 129, 129, 140, 140, 142, 142, 155, 155, 161, 161, 165, 165, 174, 174, 196, 196, 200, 200, 203, 203, 236, 236, 237, 237, 253, 253, 287, 287, 293, 293, 346, 346, 355, 355, 430, 430, 461, 461, 465, 465, 472, 472, 637, 637, 696, 696]}, "dispersion_cm-1": {"(ζ, 0, 0)": {"ζ = 0": [0, 0, 0, 38, 69, 69, 70, 78, 78, 83, 83, 85, 89, 90, 91, 97, 97, 98, 98, 107, 120, 120, 135, 135, 137, 155, 180, 194, 198, 198, 207, 208, 210, 218, 218, 220, 221, 222, 223, 223, 260, 260, 269, 269, 297, 298, 298, 318, 450, 450, 524, 524, 534, 534, 546, 553, 568, 581, 589, 589], "ζ = 1/4*": [24, 25, 35, 51, 64, 66, 69, 74, 76, 80, 83, 85, 88, 89, 94, 98, 99, 99, 100, 106, 117, 122, 129, 132, 142, 154, 175, 185, 202, 204, 207, 209, 209, 218, 218, 219, 220, 220, 224, 224, 261, 261, 267, 268, 297, 298, 301, 315, 446, 447, 523, 524, 536, 537, 546, 550, 571, 580, 590, 590], "ζ = 1/2": [41, 41, 48, 48, 65, 65, 72, 72, 78, 78, 82, 82, 86, 86, 98, 98, 102, 102, 103, 103, 117, 117, 127, 127, 149, 149, 176, 176, 204, 204, 208, 208, 215, 215, 219, 219, 220, 220, 225, 225, 264, 264, 264, 264, 297, 297, 308, 308, 443, 443, 523, 523, 539, 539, 547, 547, 576, 576, 592, 592]}, "(ζ, ζ, 0)": {"ζ = 0": [0, 0, 0, 38, 69, 69, 70, 78, 78, 83, 83, 85, 89, 90, 91, 97, 97, 98, 98, 107, 120, 120, 135, 135, 137, 155, 180, 194, 198, 198, 207, 208, 210, 218, 218, 220, 221, 222, 223, 223, 260, 260, 269, 269, 297, 298, 298, 318, 450, 450, 524, 524, 534, 534, 546, 553, 568, 581, 589, 589], "ζ = 1/4*": [27, 35, 52, 54, 64, 68, 68, 72, 73, 75, 81, 85, 88, 91, 96, 98, 100, 101, 102, 105, 112, 122, 127, 135, 143, 154, 168, 178, 204, 208, 209, 209, 209, 218, 218, 219, 220, 220, 224, 225, 261, 263, 265, 268, 297, 297, 304, 314, 442, 444, 514, 522, 538, 545, 545, 548, 573, 580, 592, 592], "ζ = 1/2": [48, 48, 58, 58, 60, 60, 67, 67, 70, 70, 92, 92, 96, 96, 100, 100, 100, 100, 103, 103, 104, 104, 146, 146, 148, 148, 152, 152, 208, 208, 210, 210, 214, 214, 219, 219, 219, 219, 226, 226, 262, 262, 267, 267, 296, 296, 312, 312, 435, 435, 509, 509, 545, 545, 550, 550, 579, 579, 594, 594]}, "(0, 0, ζ)": {"ζ = 0": [0, 0, 0, 38, 69, 69, 70, 78, 78, 83, 83, 85, 89, 90, 91, 97, 97, 98, 98, 107, 120, 120, 135, 135, 137, 155, 180, 194, 198, 198, 207, 208, 210, 218, 218, 220, 221, 222, 223, 223, 260, 260, 269, 269, 297, 298, 298, 318, 450, 450, 524, 524, 534, 534, 546, 553, 568, 581, 589, 589], "ζ = 1/4": [71, 71, 75, 78, 89, 89, 100, 100, 104, 108, 111, 111, 111, 119, 123, 124, 124, 127, 130, 132, 144, 146, 149, 149, 155, 155, 156, 175, 194, 194, 204, 207, 214, 214, 233, 239, 246, 246, 252, 252, 289, 290, 290, 291, 294, 294, 299, 304, 436, 436, 491, 491, 491, 496, 498, 507, 631, 631, 634, 643], "ζ = 1/2": [94, 94, 98, 98, 101, 101, 112, 112, 115, 117, 126, 126, 127, 128, 128, 128, 130, 132, 137, 142, 150, 156, 158, 158, 169, 173, 176, 176, 196, 196, 198, 200, 207, 207, 235, 235, 238, 238, 248, 256, 283, 290, 290, 295, 347, 347, 347, 360, 427, 435, 458, 461, 465, 465, 474, 474, 636, 636, 696, 702]}}, "density_of_states": {"bin_width_cm-1": 40, "percent_of_modes": [0, 6, 20, 16, 8, 12, 7, 8, 2, 0, 2, 5, 4, 3, 2, 3, 1, 1]}, "mean_frequency_cm-1": 245, "mean_frequency_by_element_cm-1": {"Mg": 260, "Co": 223, "Ir": 132, "B": 521}, "debye_temperature_of_the_mean_frequency_K": 469, "widest_gap_cm-1": 67, "branch_groups": [{"branches": 48, "range_cm-1": [0, 360], "kinetic_energy_percent": {"Ir": 62, "Mg": 25, "Co": 12}}, {"branches": 8, "range_cm-1": [427, 554], "kinetic_energy_percent": {"B": 95}}, {"branches": 4, "range_cm-1": [568, 702], "kinetic_energy_percent": {"B": 98}}], "zero_point_energy_meV_per_atom": 45.5, "vibrational_free_energy_meV_per_atom": {"50 K": 45, "100 K": 42, "200 K": 27, "298 K": 3, "600 K": -112, "1000 K": -322}, "vibrational_entropy_J_per_K_mol_atoms": {"50 K": 2.5, "100 K": 8.7, "200 K": 19.8, "298 K": 27.9, "600 K": 44.0, "1000 K": 56.4}, "isochoric_heat_capacity_J_per_K_mol_atoms": {"50 K": 5.6, "100 K": 12.5, "200 K": 19.0, "298 K": 21.6, "600 K": 24.0, "1000 K": 24.6}, "isochoric_specific_heat_at_298_K_J_per_g_K": 0.198, "mean_on_site_force_constant_N_per_m": {"Mg": 102, "Co": 183, "Ir": 237, "B": 179}, "rms_displacement_along_one_axis_at_298_K_Å": {"Mg": 0.083, "Co": 0.062, "Ir": 0.06, "B": 0.072}, "rms_displacement_along_one_axis_at_0_K_Å": {"Mg": 0.054, "Co": 0.038, "Ir": 0.028, "B": 0.057}, "rms_displacement_by_axis_at_298_K_Å": {"Mg": {"c": 0.072, "perpendicular to c": 0.089}, "Co": {"c": 0.065, "perpendicular to c": 0.061}, "Ir": {"c": 0.059, "perpendicular to c": 0.06}, "B": {"c": 0.063, "perpendicular to c": 0.077}}}, "ground_state": {"method": "r²SCAN", "program": "dft", "energy_above_hull_meV_per_atom": 0, "magnetic_order": "antiferromagnetic"}, "notes_on_the_results": {"notes": ["The zone's boundary is listed only where a wave doubles the cell. The softest mode there has 89% of its kinetic energy on Ir, and moves the atoms mostly perpendicular to c.", "The forces are those of its calculated antiferromagnetic order at 0 K."]}, "run_times": {"this_property": ["r²SCAN single point, 64 runs (spin-polarised): from 80 s (40 atoms, 96 k-points) to 18 min (80 atoms, 48 k-points) on 16 vCPUs, summing to 10 h.", "phonopy, phonon spectrum and thermal properties from given force constants (20 atoms): 3 s on 4 vCPUs (Intel Xeon).", "phonopy, phonon density of states from given force constants (20 atoms): 2 s on 4 vCPUs (Intel Xeon).", "phonopy, phonon dispersion from given force constants (20 atoms): 2 s on 4 vCPUs (Intel Xeon).", "Together these used 160 vCPU-hours."]}}